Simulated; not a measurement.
{"material": "Pm-3m BaMoO₃(111) on P6₃/mmc Ru(0001)", "family": "joints between two conductors", "design": {"substrate": "Ru", "film": "BaMoO3", "fit": 1}, "method": "One abrupt interface between two stoichiometric slabs in vacuum, at 0 K, with the film strained to the substrate. Indices are on the axes of each space group's standard setting. Each crystal was relaxed beforehand in r²SCAN+rVV10 in VASP. The learned potential PET-MAD ranked its faces and endings, and with D3 chose the arrangement, and but for magnetic metals and some other magnets set the film's thinning and inner displacements and each slab's far face, which DFT holds as they are. r²SCAN+rVV10 in our DFT code (PAW, 480 eV, dipole correction) relaxed up to 6 Å on each side of the interface, and the same atoms of each slab alone, for up to three pairs of endings. The values are those of the pair with the highest work of separation less the cost of its two cuts, which is the potential's less what the bare slabs gain in DFT.", "check_against_measurements": {"summary": "The works were compared with published values for 30 pairs. The 6 pairs of solid elements, whose values rest on estimated surface energies, were 0.27 J/m² off (root mean square), but the 24 of a metal on a carbide, nitride or boride, mostly measured as liquid drops and then raised by 28% (the median by which the solid metals' calculated surface energies exceed their liquids' measured surface tensions), were 1.3 J/m² too high on average, and their differences hardly beat predicting none (1.15 against 1.26 J/m²). The work functions of 41 faces, nearly all of elements, were 0.31 eV off, and 0.11 eV too low on average. Works between other compounds, and the distance, are unchecked. About a fifth of the library was added after this comparison: most of its magnets, ordered alloys and semimetals, every crystal of over 24 atoms, and those with Pr, Nd or a noble gas.", "properties": {"work of separation": {"bar": "missed, with an error in a change of 1.18 J/m², against a bar of 0.45 and 1.44 for predicting no change", "least_change_taken_as_resolved": "1.45 J/m²"}, "contact potential": {"bar": "missed, with an error in a change of 0.41 eV, against a bar of 0.30 and 0.82 for predicting no change", "least_change_taken_as_resolved": "0.45 eV"}}}, "warnings": ["Nothing tests how far the two crystals would react in time, or whether this interface could be grown. Other faces, endings or oxygen contents can give very different values."], "substrate": {"formula": "Ru", "space_group": "P6_3/mmc", "lattice_lengths_A": [2.699, 2.699, 4.267], "face": "(0001)", "cells_in_the_ending": 1, "outer_planes_before_relaxing": "Ru, Ru at 2.1 Å", "bare_work_function_eV": 5.14}, "film": {"formula": "BaMoO3", "space_group": "Pm-3m", "lattice_lengths_A": [4.03, 4.03, 4.03], "face": "(111)", "cells_in_the_ending": 1, "outer_planes_before_relaxing": "Mo, BaO₃ at 1.2 Å, Mo at 2.3 Å", "on_the_relaxed_bare_face": "each element's outermost atom lies at a depth of 0.0 Å for Mo, 0.6 Å for O and 0.9 Å for Ba", "note": "The lattice lengths are the unstrained crystal's, and the bare levels the strained film's.", "bare_work_function_eV": 4.08}, "fit": "3 cells of BaMoO₃(111) on 13 of Ru(0001), with [11-2] along [7-5-20], in 82.0 Å² and 153 atoms; the film is strained by −1.4% and −1.4% in the plane and +1.2% along its normal", "values": {"work_of_separation_J_per_m2": 3.6, "shortest_distance_across_A": 2.28, "contact_potential_eV": -1.06}, "standard_errors": {}, "definitions": {"work_of_separation_J_per_m2": "The energy to part the interface into two relaxed slabs, with the film still strained.", "shortest_distance_across_A": "The shortest distance between an atom of the substrate and one of the film.", "contact_potential_eV": "The film's work function less the substrate's, on the bare faces that join."}, "search": ["the learned potential PET-MAD, with D3's dispersion, relaxed 32 placings of 2 pairs of endings, and has a work of separation of 3.54 J/m² for this one", "Ru ends, before relaxing and in one cell of its face, in Ru, Ru at 2.1 Å", "BaMoO₃ ends, before relaxing and in one cell of its face, in Mo, BaO₃ at 1.2 Å, Mo at 2.3 Å"], "other_endings": [], "bonding": "shortest distance across 2.28 Å (Mo–Ru, the film's atom first); contacts within 1.17 times their covalent radii and 0.7 Å of both atoms' shortest: Mo–Ru 7.3 per nm² at 2.28–2.65 Å, Ba–Ru 7.3 per nm² at 3.29–3.64 Å", "structure": {"cell_A": [[-2.699, 9.35, 0.0], [-6.748, -7.013, 0.0], [0.0, 0.0, 38.4]], "symbols": "Ru Ru Ru Ru Ru Ru Ru Ru Ru Ru Ru Ru Ru Ru Ru Ru Ru Ru Ru Ru Ru Ru Ru Ru Ru Ru Ru Ru Ru Ru Ru Ru Ru Ru Ru Ru Ru Ru Ru Ru Ru Ru Ru Ru Ru Ru Ru Ru Ru Ru Ru Ru Ru Ru Ru Ru Ru Ru Ru Ru Ru Ru Ru Ru Ru Ru Ru Ru Ru Ru Ru Ru Ru Ru Ru Ru Ru Ru Ba O O O Mo Ba O O O Mo Ba O O O Mo Ba O O O Mo Ba O O O Mo Ba O O O Mo Ba O O O Mo Ba O O O Mo Ba O O O Mo Ba O O O Mo Ba O O O Mo Ba O O O Mo Ba O O O Mo Ba O O O Mo Ba O O O Mo", "substrate_atoms": 78, "positions_from_the_learned_potential_A": [[-5.4, -3.12, 7.61], [-4.05, -3.9, 9.66], [-5.4, -3.12, 11.81], [-4.05, -3.9, 13.94], [-5.41, -3.11, 16.04], [-3.97, -3.75, 18.17], [-6.75, -0.78, 7.61], [-5.4, -1.56, 9.66], [-6.75, -0.78, 11.81], [-5.4, -1.56, 13.92], [-6.74, -0.77, 16.04], [-5.39, -1.56, 18.09], [-8.1, 1.56, 7.61], [-6.75, 0.78, 9.66], [-8.1, 1.56, 11.81], [-6.76, 0.78, 13.92], [-8.11, 1.56, 16.07], [-6.79, 0.74, 18.14], [-4.05, -0.78, 7.61], [-2.7, -1.56, 9.66], [-4.05, -0.78, 11.81], [-2.69, -1.55, 13.92], [-4.05, -0.79, 16.04], [-2.71, -1.5, 18.14], [-5.4, 1.56, 7.61], [-4.05, 0.78, 9.66], [-5.4, 1.56, 11.81], [-4.05, 0.78, 13.94], [-5.43, 1.6, 16.02], [-4.21, 0.77, 18.17], [-6.75, 3.89, 7.61], [-5.4, 3.12, 9.66], [-6.75, 3.89, 11.81], [-5.4, 3.13, 13.94], [-6.76, 3.9, 16.1], [-5.42, 3.14, 18.19], [-2.7, 1.56, 7.61], [-1.35, 0.78, 9.66], [-2.7, 1.56, 11.81], [-1.35, 0.78, 13.94], [-2.7, 1.54, 16.1], [-1.31, 0.75, 18.26], [-4.05, 3.89, 7.61], [-2.7, 3.12, 9.66], [-4.05, 3.89, 11.81], [-2.71, 3.1, 13.93], [-4.05, 3.89, 16.09], [-2.7, 3.08, 18.19], [-5.4, 6.23, 7.61], [-4.05, 5.45, 9.66], [-5.4, 6.23, 11.81], [-4.03, 5.45, 13.93], [-5.35, 6.24, 16.03], [-4.01, 5.46, 18.19], [-6.75, -5.46, 7.61], [-8.1, 3.12, 9.66], [-6.75, -5.46, 11.81], [-8.1, 3.12, 13.94], [-6.74, -5.47, 16.07], [-8.13, 3.1, 18.26], [-1.35, 3.89, 7.61], [-6.75, -3.9, 9.66], [-1.35, 3.89, 11.81], [-6.75, -3.91, 13.92], [-1.37, 3.85, 16.02], [-6.69, -3.92, 18.13], [-2.7, 6.23, 7.61], [-8.1, -1.56, 9.66], [-2.7, 6.23, 11.81], [-8.1, -1.56, 13.94], [-2.69, 6.24, 16.11], [-8.01, -1.7, 18.17], [-1.35, -0.78, 7.61], [-2.7, 7.79, 9.66], [-1.35, -0.78, 11.81], [-2.7, 7.79, 13.94], [-1.34, -0.77, 16.07], [-2.68, 7.82, 18.26], [-8.53, -0.78, 30.79], [-5.11, 2.76, 30.6], [-7.91, 1.96, 30.59], [-5.82, -0.06, 30.6], [-9.43, 2.33, 29.71], [-6.28, 1.55, 28.46], [-2.9, 5.07, 28.37], [-6.96, -1.17, 28.37], [-8.97, 0.76, 28.37], [-8.53, -0.79, 27.19], [-9.43, 2.33, 26.05], [-7.4, 0.38, 26.05], [-3.36, 6.62, 26.05], [-6.73, 3.11, 26.05], [-6.27, 1.55, 24.87], [-8.52, -0.79, 23.7], [-5.15, 2.72, 23.71], [-7.85, 1.94, 23.73], [-5.82, -0.01, 23.68], [-9.43, 2.33, 22.51], [-6.26, 1.52, 21.27], [-2.93, 5.07, 21.41], [-6.98, -1.16, 21.4], [-8.98, 0.79, 21.47], [-1.89, 6.25, 20.16], [-3.13, 0.77, 30.79], [-6.46, -2.7, 30.6], [-2.51, 3.52, 30.59], [-7.17, -5.52, 30.6], [-4.03, 3.89, 29.71], [-7.63, -3.9, 28.46], [-4.25, -0.39, 28.37], [-1.56, 0.38, 28.37], [-3.57, 2.32, 28.37], [-3.13, 0.77, 27.19], [-4.03, 3.89, 26.05], [-2.0, 1.94, 26.05], [-4.7, 1.17, 26.05], [-8.08, -2.35, 26.05], [-7.63, -3.9, 24.87], [-3.14, 0.77, 23.69], [-6.5, -2.73, 23.69], [-2.45, 3.5, 23.7], [-7.18, -5.45, 23.73], [-4.03, 3.89, 22.5], [-7.61, -3.88, 21.26], [-4.22, -0.38, 21.4], [-1.54, 0.38, 21.47], [-3.55, 2.34, 21.41], [-3.06, 0.86, 20.15], [-7.18, 4.67, 30.79], [-3.76, 8.21, 30.6], [-3.86, -1.94, 30.59], [-4.47, 5.39, 30.6], [-5.38, -1.56, 29.71], [-4.93, 7.01, 28.46], [-8.29, 3.51, 28.37], [-5.61, 4.28, 28.37], [-4.92, -3.14, 28.37], [-7.18, 4.67, 27.19], [-5.38, -1.56, 26.05], [-6.05, 5.84, 26.05], [-6.05, -4.29, 26.05], [-2.68, -0.79, 26.05], [-4.93, 7.0, 24.87], [-7.18, 4.67, 23.69], [-3.81, 8.17, 23.73], [-3.81, -1.96, 23.68], [-4.48, 5.45, 23.7], [-5.38, -1.57, 22.44], [-2.27, -2.34, 21.26], [-8.32, 3.48, 21.47], [-5.6, 4.25, 21.41], [-4.93, -3.16, 21.41], [-7.14, 4.56, 20.15]], "relaxed_positions_A": [[-5.4, -3.12, 7.61], [-4.05, -3.9, 9.66], [-5.4, -3.12, 11.81], [-4.05, -3.88, 13.98], [-5.42, -3.11, 16.04], [-4.03, -3.8, 18.16], [-6.75, -0.78, 7.61], [-5.4, -1.56, 9.66], [-6.75, -0.78, 11.81], [-5.4, -1.54, 13.94], [-6.73, -0.76, 16.04], [-5.4, -1.56, 18.11], [-8.1, 1.56, 7.61], [-6.75, 0.78, 9.66], [-8.1, 1.56, 11.81], [-6.76, 0.8, 13.94], [-8.11, 1.55, 16.08], [-6.78, 0.74, 18.14], [-4.05, -0.78, 7.61], [-2.7, -1.56, 9.66], [-4.05, -0.78, 11.81], [-2.69, -1.55, 13.94], [-4.04, -0.8, 16.04], [-2.7, -1.5, 18.15], [-5.4, 1.56, 7.61], [-4.05, 0.78, 9.66], [-5.4, 1.56, 11.81], [-4.05, 0.79, 13.97], [-5.42, 1.59, 16.04], [-4.15, 0.76, 18.17], [-6.75, 3.89, 7.61], [-5.4, 3.12, 9.66], [-6.75, 3.89, 11.81], [-5.39, 3.14, 13.96], [-6.76, 3.89, 16.1], [-5.39, 3.14, 18.18], [-2.7, 1.56, 7.61], [-1.35, 0.78, 9.66], [-2.7, 1.56, 11.81], [-1.35, 0.79, 13.97], [-2.7, 1.56, 16.1], [-1.32, 0.74, 18.24], [-4.05, 3.89, 7.61], [-2.7, 3.12, 9.66], [-4.05, 3.89, 11.81], [-2.71, 3.13, 13.95], [-4.04, 3.9, 16.11], [-2.71, 3.11, 18.19], [-5.4, 6.23, 7.61], [-4.05, 5.45, 9.66], [-5.4, 6.23, 11.81], [-4.04, 5.46, 13.96], [-5.36, 6.24, 16.05], [-4.04, 5.45, 18.19], [-6.75, -5.46, 7.61], [-8.1, 3.12, 9.66], [-6.75, -5.46, 11.81], [-8.1, 3.12, 13.97], [-6.74, -5.46, 16.08], [-8.14, 3.13, 18.24], [-1.35, 3.89, 7.61], [-6.75, -3.9, 9.66], [-1.35, 3.89, 11.81], [-6.75, -3.89, 13.94], [-1.37, 3.86, 16.05], [-6.69, -3.9, 18.14], [-2.7, 6.23, 7.61], [-8.1, -1.56, 9.66], [-2.7, 6.23, 11.81], [-8.1, -1.55, 13.98], [-2.7, 6.24, 16.1], [-8.01, -1.62, 18.17], [-1.35, -0.78, 7.61], [-2.7, 7.79, 9.66], [-1.35, -0.78, 11.81], [-2.7, 7.81, 13.97], [-1.35, -0.77, 16.08], [-2.67, 7.82, 18.24], [-8.53, -0.78, 30.81], [-5.12, 2.76, 30.62], [-7.91, 1.96, 30.61], [-5.82, -0.06, 30.62], [-9.44, 2.33, 29.73], [-6.28, 1.55, 28.48], [-2.9, 5.07, 28.39], [-6.97, -1.17, 28.39], [-8.97, 0.76, 28.39], [-8.53, -0.79, 27.21], [-9.43, 2.33, 26.07], [-7.4, 0.38, 26.07], [-3.36, 6.62, 26.07], [-6.73, 3.11, 26.07], [-6.28, 1.55, 24.92], [-8.53, -0.79, 23.71], [-5.15, 2.71, 23.73], [-7.85, 1.94, 23.74], [-5.82, -0.01, 23.72], [-9.43, 2.33, 22.52], [-6.28, 1.5, 21.31], [-2.95, 5.07, 21.42], [-6.97, -1.17, 21.45], [-8.97, 0.8, 21.47], [-1.9, 6.22, 20.2], [-3.13, 0.77, 30.81], [-6.47, -2.7, 30.62], [-2.51, 3.52, 30.61], [-7.17, -5.52, 30.62], [-4.04, 3.89, 29.73], [-7.63, -3.9, 28.48], [-4.25, -0.39, 28.39], [-1.57, 0.38, 28.39], [-3.58, 2.32, 28.39], [-3.13, 0.77, 27.21], [-4.03, 3.89, 26.07], [-2.01, 1.94, 26.07], [-4.71, 1.17, 26.07], [-8.08, -2.35, 26.07], [-7.63, -3.9, 24.91], [-3.13, 0.77, 23.71], [-6.5, -2.73, 23.72], [-2.45, 3.5, 23.73], [-7.18, -5.46, 23.74], [-4.03, 3.89, 22.51], [-7.58, -3.88, 21.31], [-4.23, -0.38, 21.45], [-1.52, 0.37, 21.47], [-3.54, 2.36, 21.42], [-3.1, 0.86, 20.2], [-7.18, 4.67, 30.81], [-3.77, 8.21, 30.62], [-3.86, -1.94, 30.61], [-4.47, 5.39, 30.62], [-5.39, -1.56, 29.73], [-4.93, 7.01, 28.48], [-8.3, 3.51, 28.39], [-5.62, 4.28, 28.39], [-4.93, -3.14, 28.39], [-7.18, 4.67, 27.21], [-5.38, -1.56, 26.07], [-6.05, 5.84, 26.07], [-6.06, -4.29, 26.07], [-2.68, -0.79, 26.07], [-4.93, 7.0, 24.91], [-7.18, 4.67, 23.71], [-3.8, 8.17, 23.74], [-3.81, -1.96, 23.73], [-4.48, 5.44, 23.73], [-5.38, -1.57, 22.49], [-2.27, -2.32, 21.32], [-8.32, 3.48, 21.46], [-5.59, 4.23, 21.43], [-4.92, -3.15, 21.44], [-7.11, 4.58, 20.2]], "largest_force_eV_per_A": 0.067}, "run_times": ["structure search with the learned potential PET-MAD and D3 (153 atoms): 222 s on 16 vCPUs (Intel Xeon).", "r²SCAN+rVV10 relaxation of a slab in our DFT code, 3 runs (75 to 153 atoms): 39 to 395 s each on 16 vCPUs (AMD EPYC, Intel Xeon).", "r²SCAN+rVV10 single point of a slab in our DFT code, 3 runs (75 to 153 atoms): 42 to 460 s each on 16 vCPUs (AMD EPYC)."]}